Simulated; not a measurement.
{"material": "amorphous BaO on 4H-SiC", "family": "amorphous insulators on GaN and silicon carbide", "design": {"channel": "4H-SiC", "host": "Ba", "guest": null, "share": 0.5, "nitrogen": 0}, "what": "one periodic stack of amorphous BaO and 4H-SiC(0001), with two interfaces", "formula": "Ba41C120H24O53Si120", "method": "Quenched from the melt with the learned potential PET-MAD, and partly relaxed in r²SCAN with the channel's inner planes held. The barriers use this stack's line-up, HSE06 edges for the channel, and dielectric-dependent PBE0 edges for the vibrating glass. The channel is two mirrored halves, whose backs are capped with hydrogen and face each other across a gap.", "check_against_measurements": {"summary": "Barriers for holes were compared with 18 photoemission values from three groups, mostly of simple oxides on GaN. A change of insulator within one group's values was 0.63 eV off, against 1.03 eV for predicting no change, but among the metal oxides alone it was hardly better than predicting no change. Barriers for electrons failed the same check (1.6 eV off, no better than no change), and oxynitrides, the interface's own dipole and the other properties are unchecked.", "properties": {"barrier for holes": {"bar": "missed, with an error in a change of 0.63 eV, where 0.5 was allowed and predicting no change gives 1.03", "least_change_taken_as_resolved": "0.65 eV"}}, "failed": {"barrier for electrons": "an error in a change of 1.63 eV, against a bar of 0.50 and 1.60 for predicting no change"}}, "known_limit": "Against 12 measured cases on GaN and SiC, ten of this method's conduction edges were within about 0.8 eV, as often high as low. MgO's was about 3 eV too low, and that of an oxide of Al and Ti 1.5 eV too high. So a change in the barrier for electrons between insulators was no better than predicting none.", "caveats": ["By our own rule, a cell is partly crystallised if its cations' strongest Bragg peak is over half a perfect crystal's. Glassy ones have 0.15 to 0.4 of it, and some lie between.", "The hybrid's gaps of these glasses can miss those of real films by about 2 eV either way. Silica's is 9.9 eV against a measured 8.9 (Afanas'ev and Stesmans, 2000), and MgO's barriers on GaN are 2.3 eV for holes and 0.1 for electrons, against a measured 1.2 and 2.8 (Supardan and colleagues, 2019)."], "quench_ps": 13.8, "partly_crystallised": false, "strongest_bragg_peak_of_the_cations": 0.366, "barriers_ev": {"electrons": -0.164, "holes": 0.723}, "r2scan_gap_at_one_k_point_ev": 1.428, "largest_force_left_ev_angstrom": 0.119, "structure_from_learned_potential": {"lattice_angstrom": [[9.228, 5.328, 0.0], [-9.228, 5.328, 0.0], [0.0, 0.0, 55.227]], "sites_fractional": [["Si", 0.9954, 0.5053, 0.4982], ["Si", 0.1643, 0.8328, 0.4876], ["Si", 0.0182, 0.0048, 0.4972], ["Si", 0.1712, 0.339, 0.4973], ["Si", 0.3323, 0.6674, 0.4973], ["Si", 0.3334, 0.1709, 0.4884], ["Si", 0.5019, 0.5034, 0.4983], ["Si", 0.6677, 0.8369, 0.4982], ["Si", 0.4923, 0.9956, 0.4976], ["Si", 0.6641, 0.3279, 0.4983], ["Si", 0.8339, 0.6729, 0.4976], ["Si", 0.8385, 0.1673, 0.4991], ["C", 0.1658, 0.6666, 0.4845], ["C", 0.332, 0.0022, 0.4836], ["C", 0.1687, 0.173, 0.4834], ["C", 0.3362, 0.5032, 0.4854], ["C", 0.499, 0.8343, 0.4855], ["C", 0.5025, 0.3358, 0.4852], ["C", 0.6665, 0.6692, 0.4857], ["C", 0.8425, 0.0018, 0.4869], ["C", 0.6657, 0.1623, 0.4865], ["C", 0.8285, 0.5005, 0.486], ["C", 0.9993, 0.8342, 0.4836], ["C", 0.0015, 0.3385, 0.4864], ["Si", 0.1661, 0.6651, 0.4499], ["Si", 0.3342, 0.0005, 0.4489], ["Si", 0.1657, 0.1681, 0.4496], ["Si", 0.3345, 0.5012, 0.4512], ["Si", 0.5009, 0.8335, 0.4513], ["Si", 0.5015, 0.3352, 0.4502], ["Si", 0.666, 0.6671, 0.4515], ["Si", 0.8348, 0.0004, 0.4518], ["Si", 0.6676, 0.1657, 0.4517], ["Si", 0.8319, 0.4992, 0.4515], ["Si", 0.998, 0.8329, 0.4496], ["Si", 0.9996, 0.3342, 0.4517], ["C", 0.1667, 0.5, 0.4393], ["C", 0.3333, 0.8333, 0.4393], ["C", 0.1667, 1.0, 0.4393], ["C", 0.3333, 0.3333, 0.4393], ["C", 0.5, 0.6667, 0.4393], ["C", 0.5, 0.1667, 0.4393], ["C", 0.6667, 0.5, 0.4393], ["C", 0.8333, 0.8333, 0.4393], ["C", 0.6667, 1.0, 0.4393], ["C", 0.8333, 0.3333, 0.4393], ["C", 0.0, 0.6667, 0.4393], ["C", 0.0, 0.1667, 0.4393], ["Si", 0.1667, 0.5, 0.405], ["Si", 0.3333, 0.8333, 0.405], ["Si", 0.1667, 1.0, 0.405], ["Si", 0.3333, 0.3333, 0.405], ["Si", 0.5, 0.6667, 0.405], ["Si", 0.5, 0.1667, 0.405], ["Si", 0.6667, 0.5, 0.405], ["Si", 0.8333, 0.8333, 0.405], ["Si", 0.6667, 1.0, 0.405], ["Si", 0.8333, 0.3333, 0.405], ["Si", 0.0, 0.6667, 0.405], ["Si", 0.0, 0.1667, 0.405], ["C", 0.1667, 0.6667, 0.3936], ["C", 0.3333, 0.0, 0.3936], ["C", 0.1667, 0.1667, 0.3936], ["C", 0.3333, 0.5, 0.3936], ["C", 0.5, 0.8333, 0.3936], ["C", 0.5, 0.3333, 0.3936], ["C", 0.6667, 0.6667, 0.3936], ["C", 0.8333, 0.0, 0.3936], ["C", 0.6667, 0.1667, 0.3936], ["C", 0.8333, 0.5, 0.3936], ["C", 0.0, 0.8333, 0.3936], ["C", 0.0, 0.3333, 0.3936], ["Si", 0.1667, 0.6667, 0.3594], ["Si", 0.3333, 0.0, 0.3594], ["Si", 0.1667, 0.1667, 0.3594], ["Si", 0.3333, 0.5, 0.3594], ["Si", 0.5, 0.8333, 0.3594], ["Si", 0.5, 0.3333, 0.3594], ["Si", 0.6667, 0.6667, 0.3594], ["Si", 0.8333, 0.0, 0.3594], ["Si", 0.6667, 0.1667, 0.3594], ["Si", 0.8333, 0.5, 0.3594], ["Si", 0.0, 0.8333, 0.3594], ["Si", 0.0, 0.3333, 0.3594], ["C", 1.0, 0.5, 0.3481], ["C", 0.1667, 0.8333, 0.3481], ["C", 0.0, 0.0, 0.3481], ["C", 0.1667, 0.3333, 0.3481], ["C", 0.3333, 0.6667, 0.3481], ["C", 0.3333, 0.1667, 0.3481], ["C", 0.5, 0.5, 0.3481], ["C", 0.6667, 0.8333, 0.3481], ["C", 0.5, 1.0, 0.3481], ["C", 0.6667, 0.3333, 0.3481], ["C", 0.8333, 0.6667, 0.3481], ["C", 0.8333, 0.1667, 0.3481], ["Si", 1.0, 0.5, 0.3138], ["Si", 0.1667, 0.8333, 0.3138], ["Si", 0.0, 0.0, 0.3138], ["Si", 0.1667, 0.3333, 0.3138], ["Si", 0.3333, 0.6667, 0.3138], ["Si", 0.3333, 0.1667, 0.3138], ["Si", 0.5, 0.5, 0.3138], ["Si", 0.6667, 0.8333, 0.3138], ["Si", 0.5, 1.0, 0.3138], ["Si", 0.6667, 0.3333, 0.3138], ["Si", 0.8333, 0.6667, 0.3138], ["Si", 0.8333, 0.1667, 0.3138], ["C", 0.1667, 0.6667, 0.3024], ["C", 0.3333, 0.0, 0.3024], ["C", 0.1667, 0.1667, 0.3024], ["C", 0.3333, 0.5, 0.3024], ["C", 0.5, 0.8333, 0.3024], ["C", 0.5, 0.3333, 0.3024], ["C", 0.6667, 0.6667, 0.3024], ["C", 0.8333, 0.0, 0.3024], ["C", 0.6667, 0.1667, 0.3024], ["C", 0.8333, 0.5, 0.3024], ["C", 0.0, 0.8333, 0.3024], ["C", 0.0, 0.3333, 0.3024], ["H", 0.1667, 0.6667, 0.2831], ["H", 0.3333, 0.0, 0.2831], ["H", 0.1667, 0.1667, 0.2831], ["H", 0.3333, 0.5, 0.2831], ["H", 0.5, 0.8333, 0.2831], ["H", 0.5, 0.3333, 0.2831], ["H", 0.6667, 0.6667, 0.2831], ["H", 0.8333, 0.0, 0.2831], ["H", 0.6667, 0.1667, 0.2831], ["H", 0.8333, 0.5, 0.2831], ["H", 0.0, 0.8333, 0.2831], ["H", 0.0, 0.3333, 0.2831], ["Si", 0.0048, 0.4969, 0.9976], ["Si", 0.1649, 0.8344, 0.9986], ["Si", 0.001, 0.0017, 0.9986], ["Si", 0.1679, 0.3317, 0.9988], ["Si", 0.3332, 0.6697, 0.0082], ["Si", 0.335, 0.1697, 0.9991], ["Si", 0.5037, 0.5008, 0.0101], ["Si", 0.6519, 0.8213, 0.9987], ["Si", 0.497, 0.0011, 0.9992], ["Si", 0.672, 0.3403, 0.9976], ["Si", 0.8328, 0.6703, 0.9988], ["Si", 0.8296, 0.1613, 0.9963], ["C", 0.1649, 0.6663, 0.0114], ["C", 0.3314, 0.001, 0.011], ["C", 0.168, 0.168, 0.0112], ["C", 0.3343, 0.5013, 0.0121], ["C", 0.4992, 0.8361, 0.0126], ["C", 0.5028, 0.3335, 0.0119], ["C", 0.6682, 0.6685, 0.0128], ["C", 0.826, 0.9929, 0.0093], ["C", 0.6668, 0.1692, 0.0098], ["C", 0.8386, 0.5038, 0.0099], ["C", 0.9996, 0.8343, 0.0108], ["C", 0.9992, 0.3291, 0.01], ["Si", 0.1651, 0.6669, 0.0461], ["Si", 0.3323, 0.0003, 0.045], ["Si", 0.1657, 0.1658, 0.0451], ["Si", 0.3321, 0.4992, 0.0473], ["Si", 0.5012, 0.8357, 0.0466], ["Si", 0.5009, 0.3318, 0.0464], ["Si", 0.6691, 0.6687, 0.0468], ["Si", 0.8321, 0.9992, 0.0443], ["Si", 0.6677, 0.1679, 0.0444], ["Si", 0.8348, 0.5002, 0.0446], ["Si", 0.0004, 0.834, 0.045], ["Si", 0.9982, 0.331, 0.0445], ["C", 0.1667, 0.5, 0.0569], ["C", 0.3333, 0.8333, 0.0569], ["C", 0.1667, 1.0, 0.0569], ["C", 0.3333, 0.3333, 0.0569], ["C", 0.5, 0.6667, 0.0569], ["C", 0.5, 0.1667, 0.0569], ["C", 0.6667, 0.5, 0.0569], ["C", 0.8333, 0.8333, 0.0569], ["C", 0.6667, 1.0, 0.0569], ["C", 0.8333, 0.3333, 0.0569], ["C", 0.0, 0.6667, 0.0569], ["C", 0.0, 0.1667, 0.0569], ["Si", 0.1667, 0.5, 0.0912], ["Si", 0.3333, 0.8333, 0.0912], ["Si", 0.1667, 1.0, 0.0912], ["Si", 0.3333, 0.3333, 0.0912], ["Si", 0.5, 0.6667, 0.0912], ["Si", 0.5, 0.1667, 0.0912], ["Si", 0.6667, 0.5, 0.0912], ["Si", 0.8333, 0.8333, 0.0912], ["Si", 0.6667, 1.0, 0.0912], ["Si", 0.8333, 0.3333, 0.0912], ["Si", 0.0, 0.6667, 0.0912], ["Si", 0.0, 0.1667, 0.0912], ["C", 0.1667, 0.6667, 0.1026], ["C", 0.3333, 0.0, 0.1026], ["C", 0.1667, 0.1667, 0.1026], ["C", 0.3333, 0.5, 0.1026], ["C", 0.5, 0.8333, 0.1026], ["C", 0.5, 0.3333, 0.1026], ["C", 0.6667, 0.6667, 0.1026], ["C", 0.8333, 0.0, 0.1026], ["C", 0.6667, 0.1667, 0.1026], ["C", 0.8333, 0.5, 0.1026], ["C", 0.0, 0.8333, 0.1026], ["C", 0.0, 0.3333, 0.1026], ["Si", 0.1667, 0.6667, 0.1368], ["Si", 0.3333, 0.0, 0.1368], ["Si", 0.1667, 0.1667, 0.1368], ["Si", 0.3333, 0.5, 0.1368], ["Si", 0.5, 0.8333, 0.1368], ["Si", 0.5, 0.3333, 0.1368], ["Si", 0.6667, 0.6667, 0.1368], ["Si", 0.8333, 0.0, 0.1368], ["Si", 0.6667, 0.1667, 0.1368], ["Si", 0.8333, 0.5, 0.1368], ["Si", 0.0, 0.8333, 0.1368], ["Si", 0.0, 0.3333, 0.1368], ["C", 1.0, 0.5, 0.1481], ["C", 0.1667, 0.8333, 0.1481], ["C", 0.0, 0.0, 0.1481], ["C", 0.1667, 0.3333, 0.1481], ["C", 0.3333, 0.6667, 0.1481], ["C", 0.3333, 0.1667, 0.1481], ["C", 0.5, 0.5, 0.1481], ["C", 0.6667, 0.8333, 0.1481], ["C", 0.5, 1.0, 0.1481], ["C", 0.6667, 0.3333, 0.1481], ["C", 0.8333, 0.6667, 0.1481], ["C", 0.8333, 0.1667, 0.1481], ["Si", 1.0, 0.5, 0.1824], ["Si", 0.1667, 0.8333, 0.1824], ["Si", 0.0, 0.0, 0.1824], ["Si", 0.1667, 0.3333, 0.1824], ["Si", 0.3333, 0.6667, 0.1824], ["Si", 0.3333, 0.1667, 0.1824], ["Si", 0.5, 0.5, 0.1824], ["Si", 0.6667, 0.8333, 0.1824], ["Si", 0.5, 1.0, 0.1824], ["Si", 0.6667, 0.3333, 0.1824], ["Si", 0.8333, 0.6667, 0.1824], ["Si", 0.8333, 0.1667, 0.1824], ["C", 0.1667, 0.6667, 0.1938], ["C", 0.3333, 0.0, 0.1938], ["C", 0.1667, 0.1667, 0.1938], ["C", 0.3333, 0.5, 0.1938], ["C", 0.5, 0.8333, 0.1938], ["C", 0.5, 0.3333, 0.1938], ["C", 0.6667, 0.6667, 0.1938], ["C", 0.8333, 0.0, 0.1938], ["C", 0.6667, 0.1667, 0.1938], ["C", 0.8333, 0.5, 0.1938], ["C", 0.0, 0.8333, 0.1938], ["C", 0.0, 0.3333, 0.1938], ["H", 0.1667, 0.6667, 0.2132], ["H", 0.3333, 0.0, 0.2132], ["H", 0.1667, 0.1667, 0.2132], ["H", 0.3333, 0.5, 0.2132], ["H", 0.5, 0.8333, 0.2132], ["H", 0.5, 0.3333, 0.2132], ["H", 0.6667, 0.6667, 0.2132], ["H", 0.8333, 0.0, 0.2132], ["H", 0.6667, 0.1667, 0.2132], ["H", 0.8333, 0.5, 0.2132], ["H", 0.0, 0.8333, 0.2132], ["H", 0.0, 0.3333, 0.2132], ["Ba", 0.4618, 0.4664, 0.9531], ["O", 0.4404, 0.9789, 0.5255], ["Ba", 0.0464, 0.3173, 0.9333], ["O", 0.6577, 0.1449, 0.6472], ["Ba", 0.8573, 0.1632, 0.6146], ["Ba", 0.1526, 0.8507, 0.8842], ["Ba", 0.1006, 0.2161, 0.6716], ["Ba", 0.4109, 0.8701, 0.6114], ["O", 0.3312, 0.5192, 0.9233], ["O", 0.1766, 0.8041, 0.6402], ["O", 0.2344, 0.9869, 0.7352], ["O", 0.4112, 0.3242, 0.7587], ["Ba", 0.6723, 0.9424, 0.7346], ["O", 0.6644, 0.9235, 0.5888], ["Ba", 0.807, 0.3848, 0.6703], ["O", 0.3588, 0.1951, 0.9705], ["O", 0.5045, 0.4929, 0.5274], ["O", 0.3383, 0.9084, 0.9156], ["Ba", 0.1441, 0.0159, 0.6121], ["O", 0.1372, 0.5744, 0.7724], ["Ba", 0.8115, 0.8839, 0.9417], ["Ba", 0.1836, 0.7942, 0.5483], ["O", 0.5128, 0.4808, 0.5879], ["Ba", 0.3308, 0.991, 0.6932], ["O", 0.4779, 0.8832, 0.7012], ["Ba", 0.6284, 0.1045, 0.5573], ["Ba", 0.6208, 0.1615, 0.9386], ["Ba", 0.5138, 0.5001, 0.6659], ["O", 0.2714, 0.4896, 0.8289], ["O", 0.1046, 0.6224, 0.8681], ["O", 0.8567, 0.7091, 0.526], ["Ba", 0.3257, 0.2393, 0.5516], ["O", 0.6585, 0.1356, 0.7553], ["O", 0.4926, 0.6946, 0.7507], ["O", 0.0335, 0.5068, 0.969], ["O", 0.4898, 0.7016, 0.6445], ["Ba", 0.9941, 0.5932, 0.61], ["O", 0.9738, 0.8248, 0.9165], ["O", 0.8466, 0.1685, 0.5284], ["O", 0.0678, 0.2971, 0.8781], ["O", 0.8384, 0.3457, 0.9164], ["Ba", 0.0716, 0.2357, 0.8301], ["Ba", 0.0423, 0.3804, 0.5564], ["Ba", 0.8845, 0.3684, 0.8713], ["Ba", 0.5282, 0.5128, 0.7277], ["O", 0.1129, 0.7341, 0.6974], ["O", 0.1826, 0.3267, 0.526], ["O", 0.4873, 0.9777, 0.9707], ["Ba", 0.3328, 0.7399, 0.9468], ["Ba", 0.9063, 0.5817, 0.9391], ["Ba", 0.8884, 0.9452, 0.5548], ["Ba", 0.2629, 0.6732, 0.7336], ["Ba", 0.2052, 0.0166, 0.9395], ["Ba", 0.3348, 0.4868, 0.7842], ["Ba", 0.5635, 0.2902, 0.6138], ["O", 0.3822, 0.0667, 0.5858], ["O", 0.9438, 0.7779, 0.5864], ["O", 0.3172, 0.2729, 0.643], ["O", 0.7588, 0.5353, 0.6402], ["O", 0.2929, 0.4192, 0.7013], ["O", 0.5965, 0.7692, 0.9711], ["Ba", 0.7126, 0.7367, 0.6116], ["O", 0.6433, 0.3122, 0.5272], ["O", 0.7425, 0.583, 0.6969], ["Ba", 0.4748, 0.6692, 0.5571], ["O", 0.8064, 0.6796, 0.9704], ["O", 0.0785, 0.2362, 0.7798], ["O", 0.905, 0.9711, 0.6415], ["O", 0.9274, 0.3538, 0.8228], ["O", 0.661, 0.8422, 0.5273], ["O", 0.2346, 0.6477, 0.5845], ["Ba", 0.9372, 0.7738, 0.666], ["O", 0.3082, 0.6626, 0.526], ["O", 0.1116, 0.2104, 0.5854], ["Ba", 0.2871, 0.5328, 0.8771], ["O", 0.8258, 0.1535, 0.967], ["Ba", 0.7422, 0.5173, 0.5567], ["Ba", 0.2827, 0.4334, 0.6106], ["Ba", 0.1515, 0.1842, 0.739], ["O", 0.8028, 0.3398, 0.5873], ["O", 0.6687, 0.3582, 0.9687], ["Ba", 0.901, 0.3202, 0.7768], ["Ba", 0.2372, 0.6389, 0.6677], ["O", 0.1613, 0.821, 0.9696], ["O", 0.934, 0.9819, 0.7085], ["O", 0.9978, 0.5324, 0.5269], ["O", 0.0124, 0.0113, 0.9695], ["O", 0.0829, 0.013, 0.5243], ["Ba", 0.9643, 0.7792, 0.7269], ["Ba", 0.4286, 0.1095, 0.767], ["O", 0.0337, 0.3957, 0.6498], ["Ba", 0.6667, 0.9351, 0.6676], ["Ba", 0.1258, 0.6085, 0.8199], ["O", 0.2062, 0.359, 0.9707]]}, "structure_after_r2scan": {"lattice_angstrom": [[9.228, 5.328, 0.0], [-9.228, 5.328, 0.0], [0.0, 0.0, 55.227]], "sites_fractional": [["Si", 0.9946, 0.5021, 0.4982], ["Si", 0.1637, 0.832, 0.488], ["Si", 0.0165, 0.0026, 0.497], ["Si", 0.1717, 0.3372, 0.4973], ["Si", 0.3328, 0.6659, 0.4972], ["Si", 0.3321, 0.1686, 0.4882], ["Si", 0.5018, 0.5014, 0.4979], ["Si", 0.6664, 0.8351, 0.4982], ["Si", 0.4916, 0.9941, 0.4972], ["Si", 0.6627, 0.3246, 0.4981], ["Si", 0.8328, 0.6703, 0.4974], ["Si", 0.8378, 0.1652, 0.4987], ["C", 0.1653, 0.6656, 0.4848], ["C", 0.3314, 0.0006, 0.4831], ["C", 0.1676, 0.1709, 0.4834], ["C", 0.336, 0.5018, 0.4853], ["C", 0.4987, 0.833, 0.4853], ["C", 0.5014, 0.3334, 0.485], ["C", 0.6662, 0.6681, 0.4856], ["C", 0.8407, 0.9996, 0.4867], ["C", 0.6655, 0.1607, 0.4862], ["C", 0.8278, 0.4981, 0.4861], ["C", 0.9986, 0.8321, 0.4836], ["C", 0.0015, 0.3364, 0.4864], ["Si", 0.1659, 0.6651, 0.4501], ["Si", 0.334, 0.0002, 0.4487], ["Si", 0.1657, 0.168, 0.4496], ["Si", 0.3346, 0.5012, 0.4513], ["Si", 0.501, 0.8332, 0.4513], ["Si", 0.501, 0.3347, 0.4502], ["Si", 0.6659, 0.6669, 0.4515], ["Si", 0.8347, 0.9999, 0.4519], ["Si", 0.6676, 0.1652, 0.4517], ["Si", 0.8316, 0.4986, 0.4517], ["Si", 0.9979, 0.8324, 0.4497], ["Si", 0.9997, 0.334, 0.4518], ["C", 0.1667, 0.5, 0.4393], ["C", 0.3333, 0.8333, 0.4393], ["C", 0.1667, 1.0, 0.4393], ["C", 0.3333, 0.3333, 0.4393], ["C", 0.5, 0.6667, 0.4393], ["C", 0.5, 0.1667, 0.4393], ["C", 0.6667, 0.5, 0.4393], ["C", 0.8333, 0.8333, 0.4393], ["C", 0.6667, 1.0, 0.4393], ["C", 0.8333, 0.3333, 0.4393], ["C", 0.0, 0.6667, 0.4393], ["C", 0.0, 0.1667, 0.4393], ["Si", 0.1667, 0.5, 0.405], ["Si", 0.3333, 0.8333, 0.405], ["Si", 0.1667, 1.0, 0.405], ["Si", 0.3333, 0.3333, 0.405], ["Si", 0.5, 0.6667, 0.405], ["Si", 0.5, 0.1667, 0.405], ["Si", 0.6667, 0.5, 0.405], ["Si", 0.8333, 0.8333, 0.405], ["Si", 0.6667, 1.0, 0.405], ["Si", 0.8333, 0.3333, 0.405], ["Si", 0.0, 0.6667, 0.405], ["Si", 0.0, 0.1667, 0.405], ["C", 0.1667, 0.6667, 0.3936], ["C", 0.3333, 0.0, 0.3936], ["C", 0.1667, 0.1667, 0.3936], ["C", 0.3333, 0.5, 0.3936], ["C", 0.5, 0.8333, 0.3936], ["C", 0.5, 0.3333, 0.3936], ["C", 0.6667, 0.6667, 0.3936], ["C", 0.8333, 0.0, 0.3936], ["C", 0.6667, 0.1667, 0.3936], ["C", 0.8333, 0.5, 0.3936], ["C", 0.0, 0.8333, 0.3936], ["C", 0.0, 0.3333, 0.3936], ["Si", 0.1667, 0.6667, 0.3594], ["Si", 0.3333, 0.0, 0.3594], ["Si", 0.1667, 0.1667, 0.3594], ["Si", 0.3333, 0.5, 0.3594], ["Si", 0.5, 0.8333, 0.3594], ["Si", 0.5, 0.3333, 0.3594], ["Si", 0.6667, 0.6667, 0.3594], ["Si", 0.8333, 0.0, 0.3594], ["Si", 0.6667, 0.1667, 0.3594], ["Si", 0.8333, 0.5, 0.3594], ["Si", 0.0, 0.8333, 0.3594], ["Si", 0.0, 0.3333, 0.3594], ["C", 1.0, 0.5, 0.3481], ["C", 0.1667, 0.8333, 0.3481], ["C", 0.0, 0.0, 0.3481], ["C", 0.1667, 0.3333, 0.3481], ["C", 0.3333, 0.6667, 0.3481], ["C", 0.3333, 0.1667, 0.3481], ["C", 0.5, 0.5, 0.3481], ["C", 0.6667, 0.8333, 0.3481], ["C", 0.5, 1.0, 0.3481], ["C", 0.6667, 0.3333, 0.3481], ["C", 0.8333, 0.6667, 0.3481], ["C", 0.8333, 0.1667, 0.3481], ["Si", 1.0, 0.5, 0.3138], ["Si", 0.1667, 0.8333, 0.3138], ["Si", 0.0, 0.0, 0.3138], ["Si", 0.1667, 0.3333, 0.3138], ["Si", 0.3333, 0.6667, 0.3138], ["Si", 0.3333, 0.1667, 0.3138], ["Si", 0.5, 0.5, 0.3138], ["Si", 0.6667, 0.8333, 0.3138], ["Si", 0.5, 1.0, 0.3138], ["Si", 0.6667, 0.3333, 0.3138], ["Si", 0.8333, 0.6667, 0.3138], ["Si", 0.8333, 0.1667, 0.3138], ["C", 0.1667, 0.6667, 0.3024], ["C", 0.3333, 0.0, 0.3024], ["C", 0.1667, 0.1667, 0.3024], ["C", 0.3333, 0.5, 0.3024], ["C", 0.5, 0.8333, 0.3024], ["C", 0.5, 0.3333, 0.3024], ["C", 0.6667, 0.6667, 0.3024], ["C", 0.8333, 0.0, 0.3024], ["C", 0.6667, 0.1667, 0.3024], ["C", 0.8333, 0.5, 0.3024], ["C", 0.0, 0.8333, 0.3024], ["C", 0.0, 0.3333, 0.3024], ["H", 0.1667, 0.6667, 0.2831], ["H", 0.3333, 0.0, 0.2831], ["H", 0.1667, 0.1667, 0.2831], ["H", 0.3333, 0.5, 0.2831], ["H", 0.5, 0.8333, 0.2831], ["H", 0.5, 0.3333, 0.2831], ["H", 0.6667, 0.6667, 0.2831], ["H", 0.8333, 0.0, 0.2831], ["H", 0.6667, 0.1667, 0.2831], ["H", 0.8333, 0.5, 0.2831], ["H", 0.0, 0.8333, 0.2831], ["H", 0.0, 0.3333, 0.2831], ["Si", 0.0043, 0.4962, 0.9978], ["Si", 0.1639, 0.833, 0.9988], ["Si", 0.0005, 0.0011, 0.9985], ["Si", 0.1677, 0.3314, 0.9992], ["Si", 0.3336, 0.669, 0.008], ["Si", 0.3338, 0.1683, 0.999], ["Si", 0.5035, 0.5003, 0.0093], ["Si", 0.6517, 0.8209, 0.9989], ["Si", 0.4954, 0.9994, 0.9992], ["Si", 0.671, 0.3392, 0.9978], ["Si", 0.8324, 0.6697, 0.9989], ["Si", 0.8292, 0.1609, 0.9966], ["C", 0.165, 0.6654, 0.0114], ["C", 0.3306, 0.0, 0.0109], ["C", 0.167, 0.1669, 0.0111], ["C", 0.3338, 0.5003, 0.0125], ["C", 0.499, 0.8357, 0.0126], ["C", 0.5018, 0.3328, 0.0118], ["C", 0.6676, 0.6675, 0.0127], ["C", 0.8264, 0.993, 0.0093], ["C", 0.6659, 0.168, 0.0096], ["C", 0.838, 0.503, 0.0098], ["C", 0.9991, 0.834, 0.0108], ["C", 0.9986, 0.3286, 0.01], ["Si", 0.1654, 0.6669, 0.046], ["Si", 0.332, 0.0002, 0.0449], ["Si", 0.1654, 0.1654, 0.045], ["Si", 0.3321, 0.4991, 0.0474], ["Si", 0.5009, 0.8354, 0.0465], ["Si", 0.5008, 0.3319, 0.0463], ["Si", 0.6688, 0.6682, 0.0467], ["Si", 0.8319, 0.9988, 0.0442], ["Si", 0.6673, 0.1677, 0.0443], ["Si", 0.8348, 0.5001, 0.0444], ["Si", 0.0003, 0.8339, 0.0448], ["Si", 0.9981, 0.3307, 0.0445], ["C", 0.1667, 0.5, 0.0569], ["C", 0.3333, 0.8333, 0.0569], ["C", 0.1667, 1.0, 0.0569], ["C", 0.3333, 0.3333, 0.0569], ["C", 0.5, 0.6667, 0.0569], ["C", 0.5, 0.1667, 0.0569], ["C", 0.6667, 0.5, 0.0569], ["C", 0.8333, 0.8333, 0.0569], ["C", 0.6667, 1.0, 0.0569], ["C", 0.8333, 0.3333, 0.0569], ["C", 0.0, 0.6667, 0.0569], ["C", 0.0, 0.1667, 0.0569], ["Si", 0.1667, 0.5, 0.0912], ["Si", 0.3333, 0.8333, 0.0912], ["Si", 0.1667, 1.0, 0.0912], ["Si", 0.3333, 0.3333, 0.0912], ["Si", 0.5, 0.6667, 0.0912], ["Si", 0.5, 0.1667, 0.0912], ["Si", 0.6667, 0.5, 0.0912], ["Si", 0.8333, 0.8333, 0.0912], ["Si", 0.6667, 1.0, 0.0912], ["Si", 0.8333, 0.3333, 0.0912], ["Si", 0.0, 0.6667, 0.0912], ["Si", 0.0, 0.1667, 0.0912], ["C", 0.1667, 0.6667, 0.1026], ["C", 0.3333, 0.0, 0.1026], ["C", 0.1667, 0.1667, 0.1026], ["C", 0.3333, 0.5, 0.1026], ["C", 0.5, 0.8333, 0.1026], ["C", 0.5, 0.3333, 0.1026], ["C", 0.6667, 0.6667, 0.1026], ["C", 0.8333, 0.0, 0.1026], ["C", 0.6667, 0.1667, 0.1026], ["C", 0.8333, 0.5, 0.1026], ["C", 0.0, 0.8333, 0.1026], ["C", 0.0, 0.3333, 0.1026], ["Si", 0.1667, 0.6667, 0.1368], ["Si", 0.3333, 0.0, 0.1368], ["Si", 0.1667, 0.1667, 0.1368], ["Si", 0.3333, 0.5, 0.1368], ["Si", 0.5, 0.8333, 0.1368], ["Si", 0.5, 0.3333, 0.1368], ["Si", 0.6667, 0.6667, 0.1368], ["Si", 0.8333, 0.0, 0.1368], ["Si", 0.6667, 0.1667, 0.1368], ["Si", 0.8333, 0.5, 0.1368], ["Si", 0.0, 0.8333, 0.1368], ["Si", 0.0, 0.3333, 0.1368], ["C", 1.0, 0.5, 0.1481], ["C", 0.1667, 0.8333, 0.1481], ["C", 0.0, 0.0, 0.1481], ["C", 0.1667, 0.3333, 0.1481], ["C", 0.3333, 0.6667, 0.1481], ["C", 0.3333, 0.1667, 0.1481], ["C", 0.5, 0.5, 0.1481], ["C", 0.6667, 0.8333, 0.1481], ["C", 0.5, 1.0, 0.1481], ["C", 0.6667, 0.3333, 0.1481], ["C", 0.8333, 0.6667, 0.1481], ["C", 0.8333, 0.1667, 0.1481], ["Si", 1.0, 0.5, 0.1824], ["Si", 0.1667, 0.8333, 0.1824], ["Si", 0.0, 0.0, 0.1824], ["Si", 0.1667, 0.3333, 0.1824], ["Si", 0.3333, 0.6667, 0.1824], ["Si", 0.3333, 0.1667, 0.1824], ["Si", 0.5, 0.5, 0.1824], ["Si", 0.6667, 0.8333, 0.1824], ["Si", 0.5, 1.0, 0.1824], ["Si", 0.6667, 0.3333, 0.1824], ["Si", 0.8333, 0.6667, 0.1824], ["Si", 0.8333, 0.1667, 0.1824], ["C", 0.1667, 0.6667, 0.1938], ["C", 0.3333, 0.0, 0.1938], ["C", 0.1667, 0.1667, 0.1938], ["C", 0.3333, 0.5, 0.1938], ["C", 0.5, 0.8333, 0.1938], ["C", 0.5, 0.3333, 0.1938], ["C", 0.6667, 0.6667, 0.1938], ["C", 0.8333, 0.0, 0.1938], ["C", 0.6667, 0.1667, 0.1938], ["C", 0.8333, 0.5, 0.1938], ["C", 0.0, 0.8333, 0.1938], ["C", 0.0, 0.3333, 0.1938], ["H", 0.1667, 0.6667, 0.2132], ["H", 0.3333, 0.0, 0.2132], ["H", 0.1667, 0.1667, 0.2132], ["H", 0.3333, 0.5, 0.2132], ["H", 0.5, 0.8333, 0.2132], ["H", 0.5, 0.3333, 0.2132], ["H", 0.6667, 0.6667, 0.2132], ["H", 0.8333, 0.0, 0.2132], ["H", 0.6667, 0.1667, 0.2132], ["H", 0.8333, 0.5, 0.2132], ["H", 0.0, 0.8333, 0.2132], ["H", 0.0, 0.3333, 0.2132], ["Ba", 0.4637, 0.4646, 0.9537], ["O", 0.4365, 0.9772, 0.5249], ["Ba", 0.0451, 0.3147, 0.9351], ["O", 0.6469, 0.1207, 0.6445], ["Ba", 0.8565, 0.1396, 0.6142], ["Ba", 0.145, 0.8362, 0.8841], ["Ba", 0.1025, 0.1757, 0.6725], ["Ba", 0.4019, 0.8491, 0.6103], ["O", 0.3377, 0.5176, 0.9233], ["O", 0.1691, 0.7721, 0.6389], ["O", 0.2729, 0.9509, 0.7427], ["O", 0.4471, 0.3067, 0.7616], ["Ba", 0.6954, 0.9189, 0.7326], ["O", 0.6611, 0.9004, 0.5895], ["Ba", 0.8012, 0.3519, 0.6698], ["O", 0.3571, 0.192, 0.9703], ["O", 0.5069, 0.489, 0.5269], ["O", 0.3323, 0.8989, 0.9153], ["Ba", 0.1387, 0.9934, 0.6116], ["O", 0.1562, 0.5562, 0.7741], ["Ba", 0.8085, 0.8799, 0.942], ["Ba", 0.1851, 0.7838, 0.5488], ["O", 0.5037, 0.4555, 0.5867], ["Ba", 0.3415, 0.9862, 0.6979], ["O", 0.4974, 0.8779, 0.701], ["Ba", 0.6284, 0.087, 0.5563], ["Ba", 0.6204, 0.1589, 0.9394], ["Ba", 0.508, 0.4561, 0.6662], ["O", 0.2791, 0.4772, 0.8293], ["O", 0.1054, 0.6103, 0.8677], ["O", 0.8542, 0.7036, 0.5259], ["Ba", 0.3261, 0.2287, 0.5511], ["O", 0.6871, 0.1104, 0.7543], ["O", 0.5133, 0.679, 0.7505], ["O", 0.0324, 0.5037, 0.969], ["O", 0.4727, 0.6565, 0.6447], ["Ba", 0.9858, 0.57, 0.6095], ["O", 0.9694, 0.8163, 0.9159], ["O", 0.8454, 0.1642, 0.5279], ["O", 0.0709, 0.2879, 0.8773], ["O", 0.8391, 0.342, 0.9162], ["Ba", 0.0814, 0.2228, 0.8311], ["Ba", 0.0397, 0.368, 0.5562], ["Ba", 0.8867, 0.3562, 0.8711], ["Ba", 0.5486, 0.4866, 0.7289], ["O", 0.1341, 0.7263, 0.6996], ["O", 0.186, 0.3245, 0.5259], ["O", 0.4831, 0.9741, 0.9706], ["Ba", 0.3299, 0.735, 0.9474], ["Ba", 0.9013, 0.5758, 0.9397], ["Ba", 0.8843, 0.9289, 0.5549], ["Ba", 0.2986, 0.7102, 0.7394], ["Ba", 0.202, 0.0085, 0.94], ["Ba", 0.3531, 0.4699, 0.785], ["Ba", 0.558, 0.2639, 0.6129], ["O", 0.3683, 0.0361, 0.5843], ["O", 0.9345, 0.7543, 0.5863], ["O", 0.3134, 0.244, 0.6407], ["O", 0.7534, 0.5054, 0.6403], ["O", 0.3242, 0.3232, 0.7022], ["O", 0.5958, 0.7691, 0.9712], ["Ba", 0.7064, 0.7079, 0.6126], ["O", 0.6385, 0.3029, 0.5269], ["O", 0.7623, 0.5579, 0.699], ["Ba", 0.473, 0.6544, 0.5568], ["O", 0.8063, 0.6796, 0.9704], ["O", 0.1083, 0.2228, 0.7811], ["O", 0.8958, 0.9409, 0.643], ["O", 0.9371, 0.3385, 0.8221], ["O", 0.6582, 0.84, 0.5273], ["O", 0.2288, 0.6299, 0.5835], ["Ba", 0.9405, 0.7535, 0.6683], ["O", 0.311, 0.6601, 0.5259], ["O", 0.102, 0.1877, 0.5854], ["Ba", 0.2906, 0.5249, 0.8774], ["O", 0.8252, 0.1534, 0.9672], ["Ba", 0.7415, 0.5059, 0.556], ["Ba", 0.2794, 0.4129, 0.6113], ["Ba", 0.188, 0.151, 0.7416], ["O", 0.7985, 0.3159, 0.5867], ["O", 0.6685, 0.3576, 0.9688], ["Ba", 0.9284, 0.3006, 0.7756], ["Ba", 0.2299, 0.6215, 0.6676], ["O", 0.1576, 0.8163, 0.9698], ["O", 0.9887, 0.9532, 0.7086], ["O", 0.9956, 0.5245, 0.5271], ["O", 0.0115, 0.0112, 0.9693], ["O", 0.0801, 0.0098, 0.5242], ["Ba", 0.9769, 0.7418, 0.7296], ["Ba", 0.477, 0.103, 0.7718], ["O", 0.0314, 0.3656, 0.6524], ["Ba", 0.6465, 0.9046, 0.6641], ["Ba", 0.1323, 0.5932, 0.8199], ["O", 0.2092, 0.3622, 0.9711]]}, "definitions": "The barrier for holes is the channel's valence edge less the insulator's, and that for electrons is the insulator's conduction edge less the channel's. By our own rule, the glass's valence edge passes over one filled level for every 20 anions, which in oxides usually puts it 0.2 to 0.7 eV under the highest, and with nitrogen can put it further. Its conduction edge passes over up to as many empty levels that are spread over fewer than ten atoms.", "run_times": ["r²SCAN and HSE06 on the channel's crystal (8 atoms): 8 s on 16 vCPUs (Intel Xeon).", "melt, quench and vibrations of the glass with PET-MAD, 6 runs (88 atoms): 935 to 1,506 s each on 4 vCPUs (AMD EPYC).", "r²SCAN relaxation of the glass in the DFT code, 6 runs (88 atoms): 201 to 2,735 s each on 16 vCPUs (AMD EPYC, Intel Xeon).", "levels of the glass in the DFT code, once with HSE06 and twice with dielectric-dependent PBE0, 6 runs (88 atoms): 299 to 526 s each on 16 vCPUs (AMD EPYC, Intel Xeon).", "melt and quench of the insulator on the channel with PET-MAD, 10 runs (262 atoms): 591 to 2,908 s each on 16 vCPUs (AMD EPYC, Intel Xeon).", "r²SCAN relaxation of the stack in the DFT code, 10 runs (358 atoms): 234 to 407 s each on 16 vCPUs (AMD EPYC, Intel Xeon)."]}